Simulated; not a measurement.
{"formula": "Cs2Cu3TiF12", "space_group": "P2_1/c", "property": "relaxed structure and formation energy", "method": {"name": "r²SCAN+U (U = 3 eV on Cu and 1.4 eV on Ti)", "program": "dft", "known_error": "On oxides, oxysalts and halides of mono- and divalent Cu in our tests, each left out of the fit of its elements' energies, it missed measured formation enthalpies by 0.02 eV per atom on average. Its competing phases and elements may have used any of our builds. Put on one zero, their energies agreed within 0.13 meV per atom in nine of ten, but about one magnetic run in fifty ended in another state."}, "notes": ["A learned potential took the relaxation's first steps, and DFT finished it. No distortion of lower symmetry was looked for, except any that an order of spins or orbitals brings, so the crystal may be unstable against one.", "The hull is built from a list of measured and predicted phases of these elements, in the same method. Most of those were relaxed by a learned potential and then loosely by DFT, which in a few left the potential's cell as it was.", "The energies of the metals with a U, and of O₂, F₂ and Cl₂, each have a shift that is fitted to measured formation enthalpies.", "In our tests on fluorides of Cr and Co, the method favoured the metal's higher valence by about 0.2 eV per metal atom, which bears on the energy above the hull.", "A label such as Cu1 counts that element's sites, in the structure's order.", "The formation energy is relative to bcc Cs, Cu's fitted energy, Ti's fitted energy and F₂'s fitted energy.", "Our list of phases has no other structure of this formula, so none was compared.", "In our tests on five chlorides and bromides, the gap in r²SCAN with a U was up to 1.5 eV too narrow. We have tested no fluoride, whose gap may be several eV too narrow.", "r²SCAN+U can choose the wrong magnetic order, or give one to a crystal that really has none."], "caution": "Some of these results are doubtful; see the notes after them.", "structure": {"cell": {"a": 7.783, "b": 7.041, "c": 12.23, "beta": 122.15}, "sites": [["Cs", "4e", 0.3405, 0.004, 0.6151], ["Cu", "2a", 0, 0, 0], ["Cu", "4e", 0.0125, 0.2249, 0.2584], ["Ti", "2b", 0.5, 0, 0], ["F", "4e", 0.0308, 0.7149, 0.6052], ["F", "4e", 0.0631, 0.5304, 0.8193], ["F", "4e", 0.0994, 0.1703, 0.1423], ["F", "4e", 0.3334, 0.5455, 0.5651], ["F", "4e", 0.3323, 0.6508, 0.3551], ["F", "4e", 0.3522, 0.2183, 0.9126]], "relaxed_in": "r²SCAN+U (U = 3 eV on Cu and 1.4 eV on Ti)", "before_relaxation": {"source": "a calculated one from the Materials Project", "space_group": "P2_1/c", "cell": {"a": 8.03, "b": 7.085, "c": 12.334, "beta": 121.18}, "sites": [["Cs", "4e", 0.3375, 0.0022, 0.6134], ["Cu", "2a", 0, 0, 0], ["Cu", "4e", 0.0112, 0.2288, 0.258], ["Ti", "2b", 0.5, 0, 0], ["F", "4e", 0.0284, 0.7169, 0.6035], ["F", "4e", 0.0622, 0.5279, 0.8204], ["F", "4e", 0.0913, 0.1744, 0.1384], ["F", "4e", 0.3364, 0.5444, 0.5665], ["F", "4e", 0.3361, 0.6496, 0.3556], ["F", "4e", 0.358, 0.2206, 0.9148]]}}, "values": {"formation_energy_eV_per_atom": -2.707, "energy_above_hull_meV_per_atom": 0, "band_gap_eV": 3.17, "gap_is_direct": false, "least_direct_gap_eV": 3.19, "density_g_per_cm3": 4.29, "volume_Å3_per_atom": 15.76, "magnetic_order": "antiferromagnetic", "kind_of_order_is_decided_in_this_method": true, "net_moment_μB_per_formula_unit": 0.0, "dimensions_of_bonding": 3, "is_polar": false, "nearest_neighbours_Å": {"Ti–F": 1.87, "Cu–F": 1.9, "Cs–F": 3.08}, "neighbours": {"Cs": "10 F at 3.08 to 3.40 Å [1 more F at 3.64 Å]", "Cu1 and Cu2": "6 F (4 at 1.90 to 1.92 and 2 at 2.30 to 2.33 Å) [CuF₆ octahedron, uneven bonds, angles 84 to 105°]", "Ti": "6 F (2 at 1.87 and 4 at 1.88 Å) [TiF₆ octahedron]", "F1": "2 Cu at 1.92 Å (138° apart) and 2 Cs at 3.11 and 3.35 Å", "F2 and F3": "2 Cu at 1.90 to 1.91 Å (132 to 136° apart) and 1 Cs at 3.08 to 3.09 Å", "F4, F5 and F6": "1 Ti at 1.87 to 1.88 Å, 1 Cu at 2.30 to 2.33 Å (Ti–F–Cu 134 to 138°) and 2 Cs at 3.16 to 3.40 Å"}, "shortest_distances_of_other_pairs_Å": {"Cu–Cu": 3.49, "Cu–Ti": 3.87}, "lowest_mixture_of_other_formulas": [{"formula": "CuF2", "space_group": "P2_1/c", "share_of_atoms": 0.5, "formation_energy_eV_per_atom": -1.878, "structure_is_from": "the Materials Project"}, {"formula": "Cs2TiF6", "space_group": "P-3m1", "share_of_atoms": 0.5, "formation_energy_eV_per_atom": -3.529}], "energy_above_that_mixture_meV_per_atom": -3}, "notes_on_the_results": {"notes": ["Through its 6 F, each Cu shares corners with 4 Cu (Cu–F–Cu 132 to 138°) and 2 Ti. Through its 6 F, Ti shares corners with 6 Cu. That count leaves out Cs.", "The relaxed crystal is itself among the listed phases, one from the Materials Project, and the Materials Project or the COD lists a sample in its space group.", "Occupations of the d shells' natural orbitals, out of 1 for each spin, with U = 3 eV on Cu and 1.4 eV on Ti: Cu1, majority 1.00 × 2, 0.99 × 3 and minority 1.00 × 2, 0.99 × 2, 0.21; Cu2, majority 1.00 × 2, 0.99 × 3 and minority 1.00 × 2, 0.99 × 2, 0.22; Ti, 0.26 × 2, 0.16 × 2, 0.15 in both spins.", "The electrons with a U may settle in several states, and this is the lowest that a search found in this cell.", "The band gap is indirect, from the zone-boundary point k = (0.5, 0.5, −0.5) to the zone-boundary point k = (0.5, 0, −0.5). The least direct gap lies at the zone-boundary point k = (0.5, 0, −0.5). Here k is in the reciprocal axes of the conventional cell."]}, "run_times": {"relaxation_and_ground_state": ["The learned potential PET-MAD, first guess at the structure, which DFT may not use (36 atoms): 14 s on 4 vCPUs (AMD EPYC).", "r²SCAN+U single point, 33 runs (spin-polarised): from 11 s (36 atoms, 12 k-points, light settings) to 1.9 min (36 atoms, 72 k-points) on 16 vCPUs (AMD EPYC), summing to 20 min.", "r²SCAN+U single point (36 atoms, 18 k-points, light settings): 22 s on 4 vCPUs (AMD EPYC).", "r²SCAN+U search for the lowest filling of the orbitals, 2 runs (36 atoms, 4 k-points, spin-polarised, light settings): 51 s to 3.0 min each on 4 vCPUs (AMD EPYC).", "r²SCAN+U relaxation, 4 runs (36 atoms, 18 k-points, spin-polarised): from 43 s to 56 s (both of those: 5 steps) on 16 vCPUs (AMD EPYC), summing to 3.3 min.", "r²SCAN+U single point with band energies, 2 runs (36 atoms, 72 k-points, spin-polarised): 1.7 min (bands at 83 k-points) and 1.8 min (bands at 67 k-points) on 16 vCPUs (AMD EPYC).", "Together these used 7.5 vCPU-hours."]}}